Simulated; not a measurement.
{"formula": "BiAlTeO6", "space_group": "P312", "property": "Bader charges", "method": {"name": "r²SCAN, with Bader's analysis of the density", "program": "our DFT code", "known_error": "In our tests on over 100 crystals, our DFT code's and VASP's mean charges of an element differed by 0.01 e in the median, and by about 0.3 e at most, in perchlorates, where our DFT code's match a calculation with all the electrons."}, "notes": ["A Bader charge is not an oxidation state: in a salt it's usually smaller, and in an alloy it also counts how the atoms share the space.", "Our own script averages the atoms' charges, and gives any maximum of the density on a bond between two like atoms of a non-metal or metalloid to those atoms.", "The values leave out spin–orbit coupling.", "The remaining notes are on the crystal's structure and ground state.", "With spin–orbit coupling a gap in r²SCAN is usually too narrow, so it needn't be nearer the real one than the gap without."], "structure": {"cell": {"a": 5.078, "c": 5.019}, "sites": [["Bi", "1a", 0, 0, 0], ["Al", "1d", "1/3", "2/3", 0.5], ["Te", "1f", "2/3", "1/3", 0.5], ["O", "6l", 0.0024, 0.3749, 0.2893]], "relaxed_in": "r²SCAN", "starting_structure": "a calculated one from the Open Quantum Materials Database"}, "values": {"mean_charges_e": {"Bi": 2.13, "Al": 2.59, "Te": 3.44, "O": -1.36}, "mean_basin_volumes_Å3": {"Bi": 17.8, "Al": 3.2, "Te": 8.4, "O": 13.8}}, "ground_state": {"method": "r²SCAN", "program": "our DFT code", "energy_above_hull_meV_per_atom": 0, "magnetic_order": "none"}, "notes_on_the_results": {"notes": ["The remaining notes are on the crystal's structure and ground state.", "Without spin–orbit coupling, a wide gap in r²SCAN of an oxide of Bi is typically within about 10% of the measured edge of absorption."]}, "run_times": {"this_property": ["Our DFT code, r²SCAN single point with Bader charges (9 atoms, 8×8×8 k-mesh): 18 s on 4 vCPUs (AMD EPYC)."]}}